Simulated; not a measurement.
{"formula": "LaMnInSe3", "space_group": "Cmcm", "property": "relaxed structure and formation energy", "method": {"name": "r²SCAN+rVV10", "program": "dft"}, "notes": ["A learned potential took the relaxation's first steps, and DFT finished it. No distortion of lower symmetry was looked for, except any that an order of spins or orbitals brings, so the crystal may be unstable against one.", "The hull is built from a list of measured and predicted phases of these elements, in the same method. Most of those were relaxed by a learned potential and then loosely by DFT, which in a few left the potential's cell as it was.", "In our tests the cohesive energies of 22 transition metals missed by 0.4 eV per atom on average, and a compound carries its elements' errors in proportion.", "A label such as Se1 counts that element's sites, in the structure's order.", "Our list of phases has no other structure of this formula, so none was compared.", "Its gap is called direct or indirect in the zone of the magnetic cell, which is twice as large as the crystal's primitive cell and folds its bands.", "Without a U, the gap in r²SCAN+rVV10 of a compound with moments on an open d shell can be several times too narrow.", "r²SCAN+rVV10 can choose the wrong magnetic order, or give one to a crystal that really has none."], "structure": {"cell": {"a": 4.315, "b": 13.798, "c": 11.635}, "sites": [["La", "4a", 0, 0, 0], ["Mn", "4c", 0, 0.4606, 0.25], ["In", "4c", 0, 0.7517, 0.25], ["Se", "4c", 0, 0.0638, 0.25], ["Se", "8f", 0, 0.3616, 0.0713]], "relaxed_in": "r²SCAN+rVV10", "before_relaxation": {"source": "a calculated one from the Open Quantum Materials Database", "space_group": "Cmcm", "cell": {"a": 4.322, "b": 14.26, "c": 11.648}, "sites": [["La", "4a", 0, 0, 0], ["Mn", "4c", 0, 0.462, 0.25], ["In", "4c", 0, 0.753, 0.25], ["Se", "4c", 0, 0.0642, 0.25], ["Se", "8f", 0, 0.3656, 0.0732]]}}, "values": {"formation_energy_eV_per_atom": -1.283, "energy_above_hull_meV_per_atom": 118, "cohesive_energy_eV_per_atom": 4.36, "band_gap_eV": 1.53, "gap_is_direct": false, "least_direct_gap_eV": 1.59, "density_g_per_cm3": 5.23, "volume_Å3_per_atom": 28.86, "magnetic_order": "antiferromagnetic", "kind_of_order_is_decided_in_this_method": true, "net_moment_μB_per_formula_unit": 0.0, "dimensions_of_bonding": 3, "is_polar": false, "nearest_neighbours_Å": {"Mn–Se": 2.49, "La–Se": 3.0, "In–Se": 3.36}, "neighbours": {"La": "6 Se (4 at 3.00 and 2 at 3.04 Å) [LaSe₆ octahedron, angles 85 to 95°]", "Mn": "4 Se (2 at 2.49 and 2 at 2.58 Å) and 2 In at 3.60 Å [MnSe₄ tetrahedron]", "In": "6 Se (4 at 3.36 and 2 at 3.37 Å) and 2 Mn at 3.60 Å [InSe₆ trigonal prism]", "Se1": "2 Mn at 2.58 Å (113° apart), 2 La at 3.04 Å and 2 In at 3.37 Å", "Se2": "1 Mn at 2.49 Å, 2 La at 3.00 Å and 2 In at 3.36 Å"}, "shortest_distances_of_other_pairs_Å": {"La–Mn": 3.66}, "lowest_mixture_of_other_formulas": [{"formula": "La2Se3", "space_group": "Pnma", "share_of_atoms": 0.417, "formation_energy_eV_per_atom": -2.356, "structure_is_by_analogy": true}, {"formula": "MnSe", "space_group": "P6_3/mmc", "share_of_atoms": 0.333, "formation_energy_eV_per_atom": -0.93, "structure_is_from": "the Materials Project"}, {"formula": "InSe", "space_group": "R3m", "share_of_atoms": 0.167, "formation_energy_eV_per_atom": -0.654, "structure_is_from": "the Materials Project"}, {"formula": "In", "share_of_atoms": 0.083}], "energy_above_that_mixture_meV_per_atom": 118}, "notes_on_the_results": {"notes": ["Through its 6 Se, La shares edges with 2 La, 4 Mn and 2 In, and corners with 2 La (La–Se–La 146°) and 8 In. Through its 4 Se, Mn shares edges with 4 La and 3 In, and corners with 2 Mn (Mn–Se–Mn 113°) and 2 In. Through its 6 Se, In shares faces with 2 In, edges with 2 La and 3 Mn, and corners with 8 La and 2 Mn.", "The formation energy is relative to double hcp La, antiferromagnetic δ-Mn (lower in r²SCAN+rVV10 than its usual form), fcc In and trigonal Se."], "on_the_method": {"known_error": "On compounds with a large volume per atom in our tests, it missed measured formation enthalpies by 0.06 eV per atom and volumes by 1.7% on average. Its competing phases and elements may have used any of our builds. Put on one zero, their energies agreed within 0.13 meV per atom in nine of ten, but about one magnetic run in fifty ended in another state."}}, "run_times": {"relaxation_and_ground_state": ["The learned potential PET-OMat, first guess at the structure, which DFT may not use (12 atoms): 11 s on 4 vCPUs (AMD EPYC).", "r²SCAN+rVV10 single point (12 atoms, 24 k-points, spin-polarised): 20 s on 4 vCPUs (AMD EPYC).", "r²SCAN+rVV10 single point, 12 runs (spin-polarised): from 8 s (12 atoms, 81 k-points, light settings) to 20 s (24 atoms, 48 k-points, light settings) on 16 vCPUs, summing to 2.8 min.", "r²SCAN+rVV10 relaxation, 4 runs (spin-polarised): from 15 s (12 atoms, 108 k-points, 2 steps) to 46 s (24 atoms, 60 k-points, 3 steps) on 16 vCPUs (AMD EPYC), summing to 1.9 min.", "r²SCAN+rVV10 single point with band energies, 2 runs (24 atoms, 60 k-points, spin-polarised): 83 s (bands at 37 k-points) and 97 s (bands at 69 k-points) on 16 vCPUs (AMD EPYC).", "Together these used 2.1 vCPU-hours."]}}